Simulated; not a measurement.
{"formula": "Na2Zn(OH)4", "space_group": "P2_1/c", "property": "refractive index and optical absorption", "method": {"name": "r²SCAN by independent particles, moved to HSE06's gap, without excitons, local fields, phonons or spin–orbit coupling", "program": "dft", "known_error": "In our tests on 54 crystals with direct gaps over 1.2 eV, it missed the refractive index measured below the gap by 3% on average, while Abbe numbers were about a quarter too high, and absorption near the edge was often only half the measured."}, "notes": ["The remaining notes are on the crystal's structure and ground state.", "The gap in r²SCAN is typically 20 to 30% too narrow, by our tests."], "caution": "The crystal's structure or ground state is in some doubt; see the notes after the results.", "values": {"refractive_index_at_long_wavelengths": 1.55, "electronic_permittivity": 2.41, "refractive_index_at_589_nm": 1.57, "refractive_index_at_589_nm_by_polarisation": {"at 30° from a": 1.56, "at 10° from c": 1.57, "along b": 1.58}, "birefringence_at_long_wavelengths": 0.021, "birefringence_at_589_nm": 0.021, "abbe_number": 50, "onset_of_direct_absorption_at_1_per_μm_eV": 5.25, "onset_above_band_gap_eV": 0.04, "onset_of_direct_absorption_at_10_per_μm_eV": 5.95, "direct_absorption_at_589_nm_per_μm": 0, "efficiency_of_an_ideal_solar_cell_0.5_μm_thick_by_direct_absorption_percent": 0.0}, "structure": {"cell": {"a": 7.775, "b": 6.411, "c": 10.917, "beta": 129.75}, "sites": [["Na", "4e", 0.0084, 0.0607, 0.2825], ["Na", "4e", 0.4852, 0.75, 0.9932], ["Zn", "4e", 0.1845, 0.246, 0.6319], ["O", "4e", 0.1291, 0.7338, 0.9456], ["O", "4e", 0.182, 0.174, 0.9603], ["O", "4e", 0.3283, 0.0228, 0.2895], ["O", "4e", 0.3259, -0.0076, 0.7593], ["H", "4e", 0.2092, 0.6724, 0.0503], ["H", "4e", 0.1827, 0.0233, 0.973], ["H", "4e", 0.2673, 0.602, 0.7253], ["H", "4e", 0.4526, 0.5283, 0.2628]], "relaxed_in": "r²SCAN", "starting_structure": "a measured one from the Crystallography Open Database"}, "ground_state": {"method": "r²SCAN", "program": "dft", "energy_above_hull_meV_per_atom": 0, "magnetic_order": "none"}, "notes_on_the_results": {"notes": ["Every transition is moved up by 1.26 eV, which makes the least direct gap 5.21 eV, as in HSE06. That is also its band gap.", "The transition across r²SCAN's least direct gap, at Γ, is allowed: its Kane energy 2|p|²/m is 1.32 eV, as a mean over polarisations. Another strong transition lies only 0.05 eV higher, and isn't counted.", "Some polarisation reaches 1 per μm at 5.21 eV, and at 5.40 eV all of them do, a spread of 0.18 eV. The first polarisation lies at 19° from c and the last along b, 90° apart.", "The onsets share the error of HSE06's gap. In our tests on crystals other than halides to which it gave 4 to 6 eV, HSE06 missed 14 measured band gaps by 0.4 eV on average, nearly always too narrow, and 28 edges of absorption by as much, either way.", "The remaining notes are on the crystal's structure and ground state.", "Its volume ends 5% smaller than in the measured structure from which it began, which is beyond the usual error."]}, "run_times": {"this_property": ["HSE06 single point with band energies (44 atoms, 18 k-points, bands at 8 k-points): 46 s on 16 vCPUs (AMD EPYC).", "r²SCAN single point with independent-particle optics, 2 runs (44 atoms, 48 k-points): 23 s (1 k-point for the optics, 66 empty bands) and 4.5 min (104 empty bands) on 16 vCPUs (AMD EPYC).", "Together these used 91 vCPU-minutes."]}}